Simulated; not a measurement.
{"formula": "Sr2BeO3", "space_group": "Cmce", "property": "electric field gradients and quadrupole couplings", "method": {"name": "r²SCAN", "program": "dft", "known_error": "In our tests on 74 crystals, 83 quadrupole couplings of various elements lay typically 10% from the measured ones, and within 25% four times in five, though small ones can be far off."}, "notes": ["The gradients are for atoms at rest. Vzz is the tensor's principal value of largest size. A coupling is the size of eQVzz/h, for the isotope's tabulated quadrupole moment Q (Stone, IAEA, INDC(NDS)-0833, 2021). A site's number counts its element's sites in the structure's order.", "The remaining notes are on the crystal's structure and ground state.", "The gap in r²SCAN is typically 20 to 30% too narrow, by our tests."], "caution": "Some of these results are doubtful; see the notes after them.", "values": {"sites": {"Sr1": {"Vzz_1e21_V_per_m2": -7.54, "asymmetry": 0.77, "isotope": "87Sr", "quadrupole_coupling_size_MHz": 55.6, "highest_NQR_line_MHz": 8.8}, "Sr2": {"Vzz_1e21_V_per_m2": -5.84, "asymmetry": 0.37, "isotope": "87Sr", "quadrupole_coupling_size_MHz": 43.1, "highest_NQR_line_MHz": 7.1}, "Be": {"Vzz_1e21_V_per_m2": 0.136, "asymmetry": 0.03, "isotope": "9Be", "quadrupole_coupling_size_MHz": 0.174, "highest_NQR_line_MHz": 0.087}, "O1": {"Vzz_1e21_V_per_m2": -2.11, "asymmetry": 0.73, "Vzz_axis": "at 77° to its shortest bond (to Be)", "isotope": "17O", "quadrupole_coupling_size_MHz": 1.31, "highest_NQR_line_MHz": 0.361}, "O2": {"Vzz_1e21_V_per_m2": -1.51, "asymmetry": 0.9, "Vzz_axis": "along c", "isotope": "17O", "quadrupole_coupling_size_MHz": 0.933, "highest_NQR_line_MHz": 0.251}, "O3": {"Vzz_1e21_V_per_m2": 1.76, "asymmetry": 0.6, "Vzz_axis": "towards a neighbouring Be", "isotope": "17O", "quadrupole_coupling_size_MHz": 1.09, "highest_NQR_line_MHz": 0.307}}}, "structure": {"cell": {"a": 5.264, "b": 10.491, "c": 11.51}, "sites": [["Sr", "8f", 0, 0.0586, 0.1487], ["Sr", "8f", 0, 0.1463, 0.5769], ["Be", "8f", 0, 0.2446, 0.3308], ["O", "8e", 0.25, 0.2693, 0.25], ["O", "8f", 0, 0.0822, 0.3666], ["O", "8f", 0, 0.1584, 0.9479]], "relaxed_in": "r²SCAN", "starting_structure": "a calculated one from the Alexandria database"}, "ground_state": {"method": "r²SCAN", "program": "dft", "energy_above_hull_meV_per_atom": 15, "magnetic_order": "none"}, "notes_on_the_results": {"notes": ["By Löwdin's projections, O1's p orbital along the axis of Vzz holds 1.70 electrons, and the two across it 1.66 each on average; O2's p orbital along the axis of Vzz holds 1.69 electrons, and the two across it 1.66 each on average; O3's p orbital along the axis of Vzz holds 1.64 electrons, and the two across it 1.68 each on average. These counts move charge from anions to cations, so they compare only between sites with like neighbours, and to about 0.03 electron. In our tests an imbalance of under 0.2 electron followed the gradient poorly.", "Where the asymmetry is near 1, Vzz's sign and axis say little."]}, "run_times": {"this_property": ["r²SCAN single point with electric field gradients (24 atoms, 144 k-points): 8 s on 16 vCPUs (Intel Xeon).", "r²SCAN single point (24 atoms, 144 k-points): 13 s on 16 vCPUs (Intel Xeon).", "Together these used 5.6 vCPU-minutes."]}}